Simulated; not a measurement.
{"material": "amorphous In₈₄W₁₆ oxide", "family": "amorphous oxide semiconductors", "design": {"base": "In", "second": "W", "second_percent": 16, "third": null, "third_percent": 0, "fourth": null, "fourth_percent": 0}, "nominal_atomic_percent": {"In": 30.66, "O": 63.5, "W": 5.84}, "method": "One cell of this glass, which learned potentials quenched from the melt and DFT then relaxed. One cell's values scatter about the glass's. Springs kept the hot anions from pairing. So fast a quench leaves more disorder than a real glass has, and the composition may really crystallise or unmix. VASP then calculated the cells in r²SCAN+rVV10 at one k-point, without spin. A cell counts as relaxed if no force is over 0.15 eV/Å. A learned potential proposes how the ions follow a strain or a field, and directions in which it slides are pinned. That can leave one cell's modulus a fifth too high. The moduli are Voigt's averages, an upper bound. Neighbours are counted within 1.32 times the cation's usual distance to its three nearest anions, and their means are over the cations. The mean bond length averages each kind of bond's median. The formation energy is from the elements' crystals and molecules, whose runs had their own cutoff and k-meshes, with no correction. The electrons' responses are plain r²SCAN's. ε∞ is from our DFT code, by perturbation theory on a 3×3×3 mesh, with the cells as VASP had relaxed them. The ions' part of κ is VASP's, with Born charges from a finite field at one k-point. The spectrum is VASP's, of independent electrons on a 3×3×3 mesh, with the empty bands raised by HSE06's shift. Tauc's line is fitted where α is 30,000 to 200,000 per cm, and no gap is given where it ends well below the cells' lowest transitions. The index is at 633 nm, from our DFT code's ε∞, with that spectrum's dispersion.", "check_against_measurements": {"summary": "Against measurements on dense films and bulk glasses of oxides and oxynitrides, this method's mean error, and its root-mean-square error in a change, were: density 1% low and 5% (45 cases); Young's modulus 18% low and 21% (29 cases); index 1% high and 3% (34 cases); dielectric constant κ 3% low and 37% (76 cases); Tauc gap 13% low and 23% (31 cases, and 1 with no value). Over amorphous materials of all sorts, they were 1% high and 2% for 50 bond lengths, and 1% high and 13% for 53 coordination numbers. No formation energy or thermal conductivity was compared. Those cases had ε∞ from VASP's finite field at one k-point, so the index and κ with our DFT code's ε∞ haven't been compared with measurements.", "properties": {"density": {"bar": "met", "least_change_taken_as_resolved": "12%"}, "Young's modulus": {"bar": "missed, with an error in a change of 21% (23% among films), against a bar of 11% and 64% for predicting no change", "least_change_taken_as_resolved": "26%"}, "refractive index": {"bar": "missed, with an error in a change of 4.1% among films, against a bar of 3.5% and 19% for predicting no change", "least_change_taken_as_resolved": "7%"}, "dielectric constant κ": {"bar": "missed, with an error in a change of 37% (45% among films), against a bar of 15% and 90% for predicting no change", "least_change_taken_as_resolved": "57%"}, "mean bond length": {"bar": "missed, with an error in a change of 2.7% among films, against a bar of 2% and 22% for predicting no change", "least_change_taken_as_resolved": "4%"}, "mean coordination number": {"bar": "missed, with an error in a change of 13% (15% among films), against a bar of 10% and 69% for predicting no change", "least_change_taken_as_resolved": "17%"}}}, "atoms_in_the_cell": {"In": 30, "O": 63, "W": 6}, "density_g_per_cm3": 6.761, "youngs_modulus_gpa": 84.77, "mean_coordination": 5.472, "mean_bond_length_angstrom": 2.108, "formation_energy_ev_per_atom": -1.887, "static_dielectric_constant": 14.611, "refractive_index": 2.122, "tauc_gap_ev": 2.88, "bulk_modulus_gpa": 81.567, "shear_modulus_gpa": 31.945, "electronic_dielectric_constant": 4.271, "hse06_gap_between_levels_at_gamma_ev": 2.687, "failures": [], "structure_from_the_learned_potential": {"cubic_cell_side_angstrom": 11.091, "positions_angstrom": {"In": [[5.973, 0.373, 4.777], [2.664, 4.815, 0.992], [6.606, 2.688, 7.143], [4.319, 3.268, 4.792], [0.755, 7.279, 3.614], [1.24, 3.445, 3.655], [9.331, 9.687, 3.614], [10.047, 4.091, 0.84], [5.463, 8.197, 7.65], [6.328, 9.339, 2.165], [8.052, 0.947, 1.651], [2.317, 6.114, 6.262], [1.084, 10.904, 5.138], [2.909, 9.348, 1.183], [6.727, 2.851, 10.388], [5.721, 10.843, 10.325], [10.328, 4.933, 6.007], [4.126, 1.936, 1.846], [3.083, 7.177, 9.613], [3.874, 0.117, 7.209], [0.651, 0.79, 1.782], [5.949, 5.789, 5.518], [10.013, 1.667, 9.596], [8.329, 8.845, 10.22], [7.93, 5.805, 8.496], [0.242, 5.083, 9.245], [0.078, 7.435, 0.827], [2.592, 1.462, 10.275], [7.68, 10.739, 7.602], [0.333, 9.863, 9.616]], "O": [[10.236, 5.897, 10.833], [3.48, 3.037, 0.183], [10.197, 8.953, 10.948], [2.725, 0.445, 1.131], [5.656, 10.147, 6.699], [0.896, 5.39, 4.663], [3.183, 3.698, 2.852], [3.359, 7.511, 7.594], [5.166, 7.104, 9.573], [4.918, 10.058, 3.616], [6.551, 5.897, 3.532], [6.682, 7.346, 1.42], [1.501, 1.144, 3.647], [1.208, 4.608, 7.335], [10.07, 0.547, 5.1], [8.747, 9.408, 6.172], [8.658, 2.396, 0.16], [5.166, 1.837, 3.547], [2.313, 7.74, 4.917], [9.927, 7.576, 2.696], [9.895, 11.076, 2.106], [10.95, 2.277, 7.647], [4.855, 1.671, 6.274], [7.612, 1.039, 5.983], [2.056, 5.516, 10.113], [6.846, 6.776, 7.069], [2.252, 2.99, 5.55], [8.79, 5.19, 2.099], [3.749, 8.039, 2.784], [8.917, 6.002, 4.825], [10.993, 9.146, 4.85], [8.355, 2.321, 3.443], [0.653, 0.631, 10.48], [7.438, 10.856, 3.295], [1.178, 5.964, 1.894], [6.809, 4.053, 8.722], [9.731, 5.162, 7.959], [3.975, 5.168, 5.605], [4.86, 9.48, 0.607], [0.477, 9.618, 7.535], [7.712, 8.291, 3.523], [6.723, 9.423, 8.984], [4.149, 6.333, 0.638], [8.675, 3.253, 6.374], [2.711, 2.672, 8.53], [11.023, 7.024, 6.429], [6.722, 1.258, 8.85], [1.886, 8.634, 10.472], [5.099, 7.809, 5.347], [9.37, 10.906, 8.963], [7.553, 6.857, 10.204], [1.15, 8.907, 2.143], [3.09, 10.128, 5.408], [7.46, 10.226, 0.508], [1.856, 0.769, 6.912], [11.047, 3.291, 10.209], [6.265, 3.79, 5.45], [10.611, 3.14, 4.857], [3.84, 0.054, 9.293], [5.943, 1.452, 0.646], [0.35, 2.934, 1.838], [9.432, 8.068, 8.353], [6.316, 4.693, 0.327]], "W": [[5.912, 6.402, 0.115], [8.233, 6.456, 3.252], [1.55, 2.634, 7.198], [3.863, 8.69, 4.441], [10.248, 8.587, 6.843], [9.096, 2.067, 5.026]]}}, "structure_relaxed_by_dft": {"cubic_cell_side_angstrom": 11.091, "positions_angstrom": {"In": [[5.959, 0.376, 4.773], [2.671, 4.82, 1.005], [6.62, 2.707, 7.144], [4.308, 3.272, 4.813], [0.749, 7.279, 3.615], [1.236, 3.434, 3.659], [9.318, 9.71, 3.647], [10.048, 4.083, 0.84], [5.453, 8.201, 7.649], [6.336, 9.331, 2.162], [8.055, 0.945, 1.646], [2.3, 6.133, 6.271], [1.092, 10.899, 5.151], [2.914, 9.345, 1.184], [6.72, 2.851, 10.388], [5.723, 10.847, 10.325], [10.322, 4.929, 6.011], [4.13, 1.941, 1.852], [3.1, 7.163, 9.626], [3.874, 0.124, 7.205], [0.652, 0.764, 1.785], [5.943, 5.799, 5.513], [10.006, 1.665, 9.587], [8.333, 8.872, 10.203], [7.935, 5.825, 8.503], [0.234, 5.104, 9.247], [0.08, 7.439, 0.822], [2.59, 1.467, 10.279], [7.67, 10.734, 7.587], [0.354, 9.871, 9.623]], "O": [[10.224, 5.898, 10.84], [3.489, 3.045, 0.184], [10.207, 8.936, 10.919], [2.732, 0.445, 1.13], [5.661, 10.153, 6.68], [0.889, 5.389, 4.659], [3.185, 3.702, 2.861], [3.347, 7.536, 7.603], [5.18, 7.079, 9.56], [4.912, 10.063, 3.598], [6.563, 5.892, 3.536], [6.692, 7.342, 1.434], [1.502, 1.131, 3.646], [1.198, 4.594, 7.337], [10.079, 0.533, 5.071], [8.756, 9.422, 6.16], [8.655, 2.395, 0.155], [5.168, 1.85, 3.554], [2.32, 7.739, 4.906], [9.917, 7.578, 2.682], [9.891, 11.058, 2.099], [10.928, 2.249, 7.637], [4.86, 1.682, 6.286], [7.621, 1.048, 5.972], [2.05, 5.511, 10.121], [6.842, 6.781, 7.071], [2.25, 2.972, 5.551], [8.813, 5.177, 2.128], [3.759, 8.025, 2.767], [8.937, 6.045, 4.849], [10.99, 9.118, 4.868], [8.377, 2.326, 3.432], [0.645, 0.639, 10.482], [7.427, 10.865, 3.293], [1.187, 5.979, 1.893], [6.816, 4.064, 8.729], [9.727, 5.154, 7.963], [3.965, 5.171, 5.643], [4.865, 9.472, 0.598], [0.465, 9.624, 7.543], [7.706, 8.298, 3.539], [6.709, 9.426, 8.977], [4.152, 6.339, 0.624], [8.673, 3.269, 6.366], [2.701, 2.668, 8.535], [11.084, 7.016, 6.473], [6.725, 1.262, 8.843], [1.889, 8.627, 10.48], [5.1, 7.81, 5.342], [9.359, 10.896, 8.96], [7.564, 6.871, 10.222], [1.151, 8.932, 2.158], [3.088, 10.13, 5.397], [7.464, 10.231, 0.502], [1.852, 0.76, 6.933], [11.036, 3.301, 10.195], [6.26, 3.8, 5.448], [10.624, 3.13, 4.879], [3.85, 0.066, 9.294], [5.941, 1.451, 0.647], [0.348, 2.916, 1.839], [9.407, 8.048, 8.332], [6.325, 4.685, 0.333]], "W": [[5.928, 6.398, 0.114], [8.248, 6.467, 3.258], [1.532, 2.639, 7.201], [3.864, 8.689, 4.423], [10.259, 8.579, 6.837], [9.096, 2.06, 5.026]]}}, "run_times": ["r²SCAN response to a field in our DFT code, 4 runs (99 to 104 atoms): 35 to 42 s each on one H100."]}